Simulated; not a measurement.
{"material": "amorphous Nb₆₈Ti₃₂ oxide", "nominal_atomic_percent": {"Nb": 20.36, "O": 70.06, "Ti": 9.58}, "how_its_cells_were_made": "The learned potential PET-MAD-S 1.6 cooled 6 melts of about 98 atoms (starting temperature 3400 to 3800 K) at 74 to 84 K/ps, with its pressure corrected to DFT's, to 45% of their starting temperature, and then to 300 K in a few ps. VASP, in r²SCAN+rVV10 without spin, then relaxed each glass's atoms and volume at 0 K. Springs kept the hot anions from pairing. So fast a quench leaves more disorder than a real glass has, and the composition may really crystallise or unmix.", "cells": 6, "density": {"method": "The volume that VASP's r²SCAN+rVV10 gave after the learned potential's quench.", "known_error": "It was 4% from the measured density (root mean square) in 45 oxide glasses and dense films.", "g_per_cm3": 4.18}, "thermal_conductivity": {"method": "Calculated by the harmonic theory of Allen and Feldman, in r²SCAN+rVV10 without spin, by our plane-wave PAW DFT code. That relaxed each cell's atoms again at its volume, to 0.003 eV/Å, and found its force constants by perturbation theory, at 500 eV and Γ. They were interpolated to 4×4×4 wavevectors, with the long-ranged forces of the Born charges. A mode's diffusivity sums its couplings to the others by the heat flux, and we gave that sum's delta function a Gaussian's standard deviation of 1.1 to 1.2 meV, which is four spacings of the lower half of the modes. The modes have Bose–Einstein statistics, and the structure is frozen at every temperature. Anharmonicity, the long free paths of sound waves, any electrons' heat and a film's interfaces are left out.", "known_error": "It usually reads low, and it failed its check on films. For about 55 bulk oxide glasses at room temperature, it gave a median 0.8 of the measured value, and 0.65 to 1.1 for eight in ten. About a quarter of those were measured as diffusivities, which we multiplied by our own heat capacities. For 19 oxide and nitride films the median was 0.8 too, but that range was 0.5 to 1.6, and it predicted the changes between one laboratory's films no better than assuming none. In–Zn and In–Ga–Zn oxides read 0.45 to 0.75, and no oxide of Hf or Zr could be checked. Other temperatures are nearly unchecked, and the cold values can be much lower still, as Si₃N₄'s was at 100 K.", "numerical_tests": "In tests on three to fourteen oxide cells each, other k-points, a higher cutoff or HSE06 moved the value at 300 K by under 2%. Twice the atoms moved Al₂O₃'s by 2%, and SiO₂'s by −1 ± 8%. VASP's force constants, with our own sum, agreed within 3% in two cells.", "cautions": ["Some of these results are doubtful; see the notes after them."], "at_300_k_w_per_m_k": 0.867, "its_standard_error_over_the_cells": 0.02, "by_cell_at_300_k_w_per_m_k": {"1": 0.963, "2": 0.883, "3": 0.809, "4": 0.795, "5": 0.882, "6": 0.868}, "thermal_diffusivity_at_300_k_mm2_per_s": 0.391, "by_temperature_w_per_m_k": {"100 K": 0.432, "150 K": 0.602, "200 K": 0.721, "250 K": 0.806, "300 K": 0.867, "400 K": 0.945, "500 K": 0.99, "600 K": 1.02}, "notes_on_the_results": {"cautions": ["In cell 5, some interpolated modes away from Γ are imaginary, and are left out."]}}, "minimum_thermal_conductivity": {"method": "Cahill and Pohl's formula, for comparison, with the speeds of sound from Voigt's averages of VASP's r²SCAN+rVV10 elastic constants. For those a learned potential proposed how the ions follow a strain.", "known_error": "For about 75 oxides and nitrides, the value at 300 K was a median 1.0 times the measured one, and 0.7 to 1.6 for eight in ten. Such cells' Young's moduli average about a fifth under the measured ones, so the speeds are probably a tenth low.", "longitudinal_and_transverse_speeds_km_per_s": [5.04, 2.78], "at_300_k_w_per_m_k": 0.92, "at_high_temperature_w_per_m_k": 1.0}, "thermodynamics": {"method": "Our harmonic sums over the same r²SCAN+rVV10 modes of our DFT code, at constant volume.", "known_error": "They weren't checked against measurements. They leave out anharmonicity, expansion, the glass transition and the configurational entropy.", "heat_capacity_j_per_g_k": {"100 K": 0.211, "150 K": 0.326, "200 K": 0.414, "250 K": 0.48, "300 K": 0.53, "400 K": 0.595, "500 K": 0.632, "600 K": 0.656}, "vibrational_entropy_at_300_k_j_per_k_and_mole_of_atoms": 18.8, "zero_point_energy_mev_per_atom": 72.4}, "vibrations": {"method": "Our sums over the same harmonic r²SCAN+rVV10 modes and Allen–Feldman diffusivities of our DFT code, with the cells pooled. A participation ratio is 1 where all atoms share a mode's energy equally.", "known_error": "They weren't checked against measurements. In four cells of various glasses, VASP's wavenumbers agreed within about 5 cm⁻¹ (root mean square). So small a cell describes the lowest band poorly, and overstates a localised mode's participation ratio.", "columns": ["per cent of the modes", "their mean diffusivity in mm²/s", "per cent of the conductivity at 300 K", "their mean participation ratio at Γ", "per cent of the infrared intensity at Γ, by the Born charges of every cell"], "by_wavenumber_per_cm": {"0 to 100": [7.7, 0.691, 18.2, 0.33, 0.8], "100 to 200": [16.9, 0.469, 26.3, 0.44, 5.8], "200 to 300": [18.4, 0.401, 22.7, 0.46, 13.4], "300 to 400": [15.2, 0.328, 13.8, 0.43, 14.2], "400 to 500": [12.7, 0.26, 7.9, 0.35, 15.1], "500 to 600": [9.6, 0.239, 4.6, 0.27, 22.5], "600 to 700": [8.3, 0.242, 3.3, 0.26, 18.1], "700 to 800": [3.1, 0.25, 1.0, 0.21, 5.3], "800 to 900": [4.4, 0.347, 1.5, 0.24, 2.8], "900 to 1000": [3.7, 0.225, 0.7, 0.16, 1.7], "1000 to 1100": [0.1, 0.035, 0.0, 0.02, 0.0]}}, "dielectric_response": {"method": "Perturbation theory in r²SCAN+rVV10 by our DFT code, on a shifted 2×2×2 mesh, with the ions' part from the harmonic modes at Γ. One soft mode can dominate that part in a cell, so these are medians over every cell.", "known_error": "These weren't themselves checked against measurements. In 356 oxide cells both constants were a median 2% above those of a method in VASP, whose static constant erred by about 25% against measured oxides. That one was 1.6 to 1.8 times too high for five of nine films with much La or Zr, and only 0.4 to 0.6 of the four highest measured constants, those of Nb₂O₅, SrTa₂O₆, LaLuO₃ and a bismuth borate.", "electronic_dielectric_constant": 4.83, "static_dielectric_constant": 26.6, "mean_born_charges_e": {"Nb": 6.49, "O": -2.61, "Ti": 5.34}}, "run_times": ["r²SCAN+rVV10 relaxation, perturbation theory with a field and Allen–Feldman sums in our DFT code, 6 runs (97 to 100 atoms): 479 to 588 s each on 16 vCPUs (AMD EPYC)."]}